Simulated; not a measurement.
{"formula": "Hf2ON2", "space_group": "P1", "property": "elastic stiffness", "method": {"name": "r²SCAN, from the stresses under strains of about 1% with the atoms relaxed, at 0 K", "program": "dft", "known_error": "In our tests of r²SCAN on semiconductors and insulators without moments, the bulk modulus was typically 6% from the measured one (167 crystals), and the shear modulus 4%, mostly too high (57)."}, "notes": ["The constants are the independent ones, in Voigt's notation, with x along a and y in the plane of a and b.", "The first three moduli are a polycrystal's, as Hill's means of Reuss's and Voigt's bounds, and they give the sound speeds and the Debye temperature. The hydrostatic bulk modulus is a single crystal's, in the limit of zero pressure. The minimum conductivity is Cahill's estimate of what vibrations alone would carry in the same solid fully disordered, at high temperature, and isn't the crystal's.", "An elastically stable crystal can still have unstable vibrations.", "The values leave out spin–orbit coupling.", "The remaining notes are on the crystal's structure and ground state.", "The gap in r²SCAN is typically 20 to 30% too narrow, by our tests."], "structure": {"cell": {"a": 8.698, "b": 8.701, "c": 8.708, "alpha": 109.4, "beta": 109.53, "gamma": 109.43}, "sites": [["Hf", "1a", 0, 0, 0], ["Hf", "1a", 0.0003, 0.4988, 0.5009], ["Hf", "1a", 0.0344, 0.7406, 0.2729], ["Hf", "1a", 0.2194, 0.9568, 0.745], ["Hf", "1a", 0.2521, 0.2051, 0.4489], ["Hf", "1a", 0.2537, 0.7054, 0.961], ["Hf", "1a", 0.295, 0.5288, 0.2456], ["Hf", "1a", 0.4754, 0.2478, 0.2118], ["Hf", "1a", 0.5093, 0.9967, 0.4893], ["Hf", "1a", 0.517, 0.4935, 0.0045], ["Hf", "1a", 0.5349, 0.7457, 0.7899], ["Hf", "1a", 0.7242, 0.4474, 0.744], ["Hf", "1a", 0.7468, 0.271, 0.0279], ["Hf", "1a", 0.7627, 0.78, 0.5295], ["Hf", "1a", 0.7833, 0.0215, 0.2396], ["Hf", "1a", 0.9593, 0.2307, 0.707], ["O", "1a", 0.0412, 0.4783, 0.2586], ["O", "1a", 0.0583, 0.2698, 0.5133], ["O", "1a", 0.2305, 0.4444, 0.9603], ["O", "1a", 0.2417, 0.9545, 0.006], ["O", "1a", 0.2792, 0.0042, 0.5434], ["O", "1a", 0.4547, 0.4559, 0.7199], ["O", "1a", 0.4911, 0.7478, 0.5279], ["O", "1a", 0.7694, 0.7133, 0.751], ["N", "1a", 0.0183, 0.0378, 0.7728], ["N", "1a", 0.2254, 0.2646, 0.2304], ["N", "1a", 0.2642, 0.7612, 0.2222], ["N", "1a", 0.2782, 0.7323, 0.7202], ["N", "1a", 0.4671, 0.2165, 0.9463], ["N", "1a", 0.5105, 0.227, 0.4607], ["N", "1a", 0.5352, 0.759, 0.0387], ["N", "1a", 0.5472, 0.5265, 0.2664], ["N", "1a", 0.732, 0.9792, 0.4498], ["N", "1a", 0.7351, 0.2541, 0.271], ["N", "1a", 0.7412, 0.2135, 0.7655], ["N", "1a", 0.7618, 0.0201, 0.9773], ["N", "1a", 0.7771, 0.5358, 0.0278], ["N", "1a", 0.958, 0.7177, 0.4792], ["N", "1a", 0.9708, 0.5035, 0.7343], ["N", "1a", 0.9977, 0.9504, 0.2273]], "relaxed_in": "r²SCAN", "starting_structure": "a calculated one from the Materials Project"}, "values": {"bulk_modulus_GPa": 226, "shear_modulus_GPa": 109, "young_modulus_GPa": 282, "poisson_ratio": 0.29, "elastically_stable": true, "elastic_constants_GPa": {"C11": 383, "C12": 154, "C13": 152, "C22": 372, "C23": 149, "C33": 369, "C44": 112, "C55": 106, "C66": 105, "C14": 0.1, "C15": 0.7, "C16": -0.2, "C24": 0.7, "C25": 1.5, "C26": -7.6, "C34": 0.3, "C35": -1.1, "C36": 7.4, "C45": 8.2, "C46": 0.5, "C56": -0.3}, "density_g_per_cm3": 10.5, "hydrostatic_bulk_modulus_GPa": 226, "bulk_modulus_bounds_GPa": [226, 226], "shear_modulus_bounds_GPa": [109, 109], "universal_anisotropy_index": 0.03, "bulk_over_shear_modulus": 2.07, "young_moduli_along_x_y_z_GPa": [293, 284, 282], "linear_compressibilities_along_x_y_z_per_TPa": [1.41, 1.5, 1.52], "longitudinal_sound_speed_km_per_s": 5.95, "transverse_sound_speed_km_per_s": 3.22, "mean_sound_speed_km_per_s": 3.6, "debye_temperature_K": 459, "minimum_lattice_thermal_conductivity_W_per_m_K": 1.3}, "ground_state": {"method": "r²SCAN", "program": "dft", "energy_above_hull_meV_per_atom": 0, "magnetic_order": "none"}, "run_times": {"this_property": ["r²SCAN relaxation in a fixed cell for the elastic constants, 13 runs (40 atoms, 48 k-points): from 80 s to 4.6 min (both of those: 5 steps) on 16 vCPUs, summing to 30 min."]}}